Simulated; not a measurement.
{"formula": "SrCoN3", "space_group": "C2/m", "property": "phonon spectrum", "method": {"name": "harmonic phonons by finite displacements in r²SCAN", "program": "The DFT code for the forces and phonopy 4.13 for the interpolation, with our own scripts for the force constants and sums", "known_error": "In our tests of r²SCAN on magnetic insulators, mostly with a U, the highest optical frequency at Γ, without any longitudinal shift, was typically 1% from the measured one and at worst 35% (17 crystals), and the entropy, which lacks the spins' part, up to 22% too low (4)."}, "notes": ["The force constants are from frozen waves at 8 distinct wavevectors, on a superlattice that is at least 8 Å across.", "Its magnetic state has less symmetry than its space group, as has any distortion that comes with it, which can split modes, and where it makes two kinds of one named point, the softer is listed.", "The LO–TO splitting is from Born charges and ε∞ found by perturbation theory with PBEsol+U, on the crystal as relaxed in PBEsol+U, with a U of 3.32 eV on Co, so the longitudinal modes and the highest frequency are less sure than the rest.", "The sums over the modes are given whether or not the crystal survives to each temperature, and leave out anharmonicity, thermal expansion and the spins' part.", "An instability between the calculated wavevectors could be missed, as could a weak one to a uniform strain.", "The Debye temperature is that of a Debye spectrum with the same mean frequency, and can lie far from the usual one, which rests on the sound waves.", "Wavevectors q are in the reciprocal axes of the conventional cell.", "The remaining notes are on the crystal's structure and ground state.", "r²SCAN can choose the wrong magnetic order, or give one to a crystal that really has none."], "caution": "Some of these results are doubtful; see the notes after them.", "structure": {"cell": {"a": 11.33, "b": 4.002, "c": 7.525, "beta": 103.29}, "sites": [["Sr", "4i", 0.1776, 0, 0.2886], ["Co", "4i", 0.4613, 0, 0.3533], ["N", "4i", 0.3534, 0, 0.971], ["N", "4i", 0.3786, 0, 0.5331], ["N", "4i", 0.3968, 0, 0.127]], "relaxed_in": "r²SCAN", "starting_structure": "a calculated one from the Alexandria database"}, "values": {"has_imaginary_modes": false, "highest_frequency_cm-1": 1941, "optical_frequencies_at_gamma_cm-1": [86, 101, 113, 119, 130, 144, 145, 145, 173, 178, 191, 210, 283, 320, 376, 392, 451, 470, 493, 508, 545, 626, 628, 732, 738, 1815, 1935], "frequencies_at_zone_boundary_cm-1": {"q = (0, 0, 1/2)": [27, 38, 62, 91, 96, 115, 118, 124, 139, 150, 158, 175, 183, 199, 203, 282, 323, 379, 394, 444, 475, 492, 501, 545, 624, 629, 734, 745, 1935, 1937], "q = (1, 0, 1/2)": [40, 57, 86, 99, 101, 107, 122, 140, 149, 151, 160, 160, 176, 178, 208, 265, 320, 387, 396, 451, 472, 492, 509, 553, 623, 627, 717, 758, 1854, 1917], "q = (1/2, 1/2, 1/2)": [42, 70, 73, 87, 110, 113, 126, 138, 149, 155, 158, 179, 182, 193, 202, 310, 321, 390, 399, 449, 472, 492, 498, 545, 621, 626, 711, 740, 1860, 1877], "q = (1, 0, 0)": [44, 55, 61, 80, 92, 128, 134, 137, 142, 148, 160, 163, 171, 192, 201, 263, 321, 394, 395, 452, 474, 495, 502, 555, 623, 629, 707, 758, 1881, 1892], "q = (1/2, 1/2, 0)": [45, 48, 77, 101, 111, 116, 126, 139, 143, 150, 172, 176, 178, 191, 204, 312, 322, 392, 404, 447, 470, 490, 501, 545, 621, 628, 715, 739, 1830, 1889]}, "dispersion_cm-1": {"(ζ, 0, 0)": {"ζ = 0": [0, 0, 0, 86, 101, 113, 124, 130, 144, 145, 147, 173, 178, 210, 218, 283, 320, 376, 392, 451, 470, 497, 514, 545, 626, 629, 738, 744, 1850, 1935], "ζ = 1/2*": [23, 33, 74, 82, 85, 110, 134, 138, 140, 146, 151, 172, 175, 201, 210, 272, 321, 386, 393, 451, 472, 496, 507, 550, 624, 629, 719, 755, 1860, 1920], "ζ = 1": [44, 55, 61, 80, 92, 128, 134, 137, 142, 148, 160, 163, 171, 192, 201, 263, 321, 394, 395, 452, 474, 495, 502, 555, 623, 629, 707, 758, 1881, 1892]}, "(0, ζ, 0)": {"ζ = 0": [0, 0, 0, 86, 101, 113, 119, 130, 145, 145, 173, 177, 178, 191, 210, 283, 320, 392, 412, 451, 470, 493, 508, 545, 626, 628, 732, 738, 1815, 1935], "ζ = 1/2*": [43, 64, 66, 95, 113, 117, 131, 137, 141, 147, 170, 174, 180, 194, 205, 312, 320, 391, 406, 447, 469, 490, 500, 545, 621, 628, 715, 738, 1830, 1890], "ζ = 1": [44, 55, 61, 80, 92, 128, 134, 137, 142, 148, 160, 163, 171, 192, 201, 263, 321, 394, 395, 452, 474, 495, 502, 555, 623, 629, 707, 758, 1881, 1892]}, "(0, 0, ζ)": {"ζ = 0": [0, 0, 0, 86, 101, 113, 119, 130, 144, 145, 164, 173, 178, 191, 210, 283, 320, 376, 392, 451, 470, 494, 513, 545, 626, 630, 733, 738, 1921, 1935], "ζ = 1/4*": [10, 21, 57, 78, 103, 104, 117, 132, 132, 145, 164, 176, 180, 192, 208, 282, 329, 377, 393, 447, 473, 493, 505, 545, 624, 630, 733, 742, 1925, 1938], "ζ = 1/2": [27, 38, 62, 91, 96, 115, 118, 124, 139, 150, 158, 175, 183, 199, 203, 282, 323, 379, 394, 444, 475, 492, 501, 545, 624, 629, 734, 745, 1935, 1937]}}, "density_of_states": {"bin_width_cm-1": 100, "percent_of_modes": [14, 33, 5, 10, 12, 6, 7, 7, 0, 0, 0, 0, 0, 0, 0, 0, 0, 0, 5, 2]}, "mean_frequency_cm-1": 409, "mean_frequency_by_element_cm-1": {"Sr": 124, "Co": 263, "N": 553}, "debye_temperature_of_the_mean_frequency_K": 785, "widest_gap_cm-1": 1055, "branch_groups": [{"branches": 15, "range_cm-1": [0, 222], "kinetic_energy_percent": {"Sr": 39, "N": 34, "Co": 26}}, {"branches": 2, "range_cm-1": [263, 330], "kinetic_energy_percent": {"N": 72, "Co": 25}}, {"branches": 2, "range_cm-1": [376, 412], "kinetic_energy_percent": {"N": 92}}, {"branches": 1, "range_cm-1": [444, 452], "kinetic_energy_percent": {"N": 92}}, {"branches": 1, "range_cm-1": [469, 475], "kinetic_energy_percent": {"N": 87, "Co": 13}}, {"branches": 2, "range_cm-1": [490, 514], "kinetic_energy_percent": {"N": 99}}, {"branches": 1, "range_cm-1": [543, 555], "kinetic_energy_percent": {"N": 87, "Co": 12}}, {"branches": 2, "range_cm-1": [617, 633], "kinetic_energy_percent": {"N": 65, "Co": 35}}, {"branches": 2, "range_cm-1": [707, 759], "kinetic_energy_percent": {"N": 83, "Co": 17}}, {"branches": 2, "range_cm-1": [1814, 1941], "kinetic_energy_percent": {"N": 100}}], "zero_point_energy_meV_per_atom": 76.1, "vibrational_free_energy_meV_per_atom": {"50 K": 76, "100 K": 73, "200 K": 60, "298 K": 39, "600 K": -60, "1000 K": -244}, "vibrational_entropy_J_per_K_mol_atoms": {"50 K": 2.7, "100 K": 7.9, "200 K": 16.8, "298 K": 23.7, "600 K": 38.2, "1000 K": 49.9}, "isochoric_heat_capacity_J_per_K_mol_atoms": {"50 K": 4.9, "100 K": 10.1, "200 K": 15.8, "298 K": 18.8, "600 K": 22.3, "1000 K": 23.7}, "isochoric_specific_heat_at_298_K_J_per_g_K": 0.498, "mean_on_site_force_constant_N_per_m": {"Sr": 94, "Co": 406, "N": 464}, "rms_displacement_along_one_axis_at_298_K_Å": null, "rms_displacement_along_one_axis_at_0_K_Å": null, "rms_displacement_by_axis_at_298_K_Å": null}, "ground_state": {"method": "r²SCAN", "program": "dft", "energy_above_hull_meV_per_atom": 0, "magnetic_order": "antiferromagnetic"}, "notes_on_the_results": {"notes": ["No mode is imaginary at the wavevectors that were calculated. Between them the interpolation dips to 8i cm⁻¹ in a few modes, which is probably its own error. Calculated directly at q = (0, 0, 1/8), where it gave 6i, the lowest mode is 9 cm⁻¹.", "The optical frequencies at Γ are without the shift of the longitudinal modes, which takes none above the highest.", "The zone's boundary is listed only where a wave doubles the cell. The softest mode there has 54% of its kinetic energy on Sr, 34% on Co and 12% on N, and moves the atoms mostly along a.", "The displacements are unsettled and may be far off, and the sums at 50 to 200 K are less sure than the rest, since they rest on the longest waves, which the interpolation makes too soft.", "The forces are those of its calculated antiferromagnetic order at 0 K.", "The dispersion's lines are in the reciprocal axes of the conventional cell, and run from Γ up to the wave that doubles the primitive cell. A point with * is interpolated, which is least sure for the lowest branches, and can make a real mode imaginary. At ζ = 0 the longitudinal modes have their shift for that direction. On a superlattice under 10 Å across, a low mode with * can be off by half or more, as one was in our test of HfVGe. The moments make some equivalent directions unlike. Each line is only one of those, and its indices don't say which. Here the interpolation may well make the lowest modes too soft.", "The remaining notes are on the crystal's structure and ground state.", "Without a U, the gap in r²SCAN of a compound with moments on an open d shell can be several times too narrow."]}, "run_times": {"this_property": ["r²SCAN single point, 146 runs (spin-polarised): from 26 s (20 atoms, 192 k-points) to 3.2 min (40 atoms, 96 k-points) on 16 vCPUs (AMD EPYC), summing to 3.4 h.", "r²SCAN single point, 15 runs (160 atoms, 35 k-points, spin-polarised): 5.5 to 7.7 min each on 32 vCPUs (AMD EPYC), summing to 96 min.", "PBEsol+U single point, 4 runs (20 atoms, spin-polarised): from 9 s (18 k-points, light settings) to 18 s (36 k-points) on 4 vCPUs (AMD EPYC), summing to 54 s.", "PBEsol+U single point, 2 runs (20 atoms, spin-polarised): 19 s (144 k-points) and 20 s (140 k-points) on 16 vCPUs (AMD EPYC).", "PBEsol+U search for the lowest filling of the orbitals, 2 runs (20 atoms, 12 k-points, spin-polarised, light settings): 10 to 22 s each on 4 vCPUs (AMD EPYC).", "PBEsol+U relaxation (20 atoms, 60 k-points, spin-polarised, 8 steps): 28 s on 16 vCPUs (AMD EPYC).", "PBEsol+U single point with band energies, 3 runs (20 atoms, 140 k-points, spin-polarised): from 17 s (bands at 15 k-points) to 46 s (bands at 227 k-points) on 16 vCPUs (AMD EPYC), summing to 97 s.", "PBEsol+U DFPT permittivity and Born charges with their ground state (20 atoms, 80 k-points, further k-points of its own for the field's response, spin-polarised): 3.1 min on 16 vCPUs (AMD EPYC).", "phonopy, phonon spectrum and thermal properties from given force constants (10 atoms): 5 s on 4 vCPUs (AMD EPYC).", "phonopy, phonon density of states from given force constants (10 atoms): 3 s on 4 vCPUs (AMD EPYC).", "phonopy, phonon dispersion from given force constants (10 atoms): 1 s on 4 vCPUs (AMD EPYC).", "Together these used 107 vCPU-hours."]}}